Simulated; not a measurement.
{"formula": "SrZrAs2", "space_group": "R-3m", "property": "plasma frequency and Fermi velocity", "method": {"name": "r²SCAN+rVV10", "program": "The DFT code and BoltzTraP2 26.3.1", "known_error": "In our tests on 28 metals, its plasma frequencies missed the measured ones by 13% in the median and were mostly too high, most of all in the magnets Fe and FeSn, at 1.7 and 2.6 times the measured."}, "notes": ["BoltzTraP2 interpolated the bands from 213 irreducible k-points. The sums over the Fermi surface are at 300 K, without spin–orbit coupling. The plasma frequency is Drude's, unscreened. All electrons are taken to have one mean free path λ, which isn't calculated. Correlations that make electrons heavier are left out."], "values": {"plasma_frequency_eV": 1.94, "rms_fermi_velocity_1e5_m_per_s": 5.65, "resistivity_times_mean_free_path_1e-16_ohm_m2": 75.0, "lowest_plasma_frequency_eV": 1.65, "highest_plasma_frequency_eV": 2.07, "resistivity_times_mean_free_path_along_best_axis_1e-16_ohm_m2": 67.1, "resistivity_times_mean_free_path_along_worst_axis_1e-16_ohm_m2": 98.0}, "structure": {"cell": {"a": 4.025, "c": 21.128}, "sites": [["Sr", "3a", 0, 0, 0], ["Zr", "3b", 0, 0, 0.5], ["As", "6c", 0, 0, 0.2379]], "relaxed_in": "r²SCAN+rVV10", "starting_structure": "a calculated one from the Alexandria database"}, "ground_state": {"method": "r²SCAN+rVV10", "program": "dft", "energy_above_hull_meV_per_atom": 0, "magnetic_order": "none"}, "notes_on_the_results": {"notes": ["The plasma frequency is 2.07 eV in the ab plane and 1.65 along c, with a root mean square of 1.94. On their own k-mesh, these sums have 0.11 states per eV and atom at the Fermi level.", "The resistivity times λ is 67.1 × 10⁻¹⁶ Ω m² in the ab plane and 98.0 along c, with a harmonic mean of 75.0."]}, "run_times": {"this_property": ["r²SCAN+rVV10 single point with band energies, 3 runs (4 atoms, 500 k-points): from 10 s (bands at 98 k-points) to 18 s (bands at 213 k-points) on 4 vCPUs (AMD EPYC), summing to 45 s.", "BoltzTraP2, band interpolation and Boltzmann transport, 2 runs (4 atoms, 4 bands): 5 s (98 irreducible k-points) and 5 s (213 irreducible k-points) on 4 vCPUs (AMD EPYC).", "Together these used 3.7 vCPU-minutes."]}}